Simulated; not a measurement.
{"formula": "Cu5Al", "space_group": "P-62m", "property": "optical response and colour of a metal", "method": {"name": "r²SCAN", "program": "dft", "known_error": "In our tests on 21 metals, its reflectance near 633 nm missed the measured one by 4 percentage points in the median, but by 19 to 28 in copper, TiN and AuAl₂, and in an earlier test by 38 in VN."}, "notes": ["The spectrum is that of independent particles, without local fields or spin–orbit coupling. The free electrons' damping isn't calculated, but taken as 0.1 eV. The transitions between bands are smeared by 0.1 eV, and their lifetimes, which would smooth peaks and dips, are left out.", "A reflectance is a flat surface's at normal incidence, and the colour is that of its mirror reflection in daylight. They and ε are means over polarisations. The film is free-standing and has that mean ε, and the sunlight is AM1.5G. The sphere is far smaller than the wavelength, and a value for a range is a mean over photon energy.", "r²SCAN puts the filled d bands of Cu too high, so any transitions from them begin too low, in a true metal by some tenths of an eV.", "The lowest plasmon is taken as the first energy at which ε₁ rises through zero with an ε₂ under 2, or under 5 if that zero is sharp. The strongest peak of energy loss can lie far higher. Over 8 eV ε₁ often grazes zero, so the plasmon can be many eV wide, and another zero could have counted. Its energy hasn't been tested against measurement."], "values": {"unscreened_plasma_energy_of_free_electrons_eV": 8.05, "least_unscreened_plasma_energy_over_polarisations_eV": 7.63, "polarisation_of_plasmon_and_onset": "along c", "lowest_plasmon_eV": 13.95, "interband_onset_eV": null, "reflectance_percent": {"450 nm": 58, "550 nm": 75, "633 nm": 84, "650 nm": 84}, "permittivity_at_633_nm": {"ε1": -20, "ε2": 9.4}, "interband_ε2": {"0.5 eV": 25, "0.75 eV": 17, "1 eV": 27, "1.25 eV": 31, "1.5 eV": 26, "2 eV": 7.9, "3 eV": 6.6, "5 eV": 6.5}, "plasmonic_quality_−ε1/ε2_at_633_nm": 2.1, "colour_CIELAB": {"L*": 90, "a*": 1, "b*": 14, "C*": 14}, "sunlight_absorbed_by_an_opaque_piece_percent": 22, "daylight_through_a_10_nm_film_percent": 37, "width_of_hyperbolic_range_eV": 0.0, "absorption_of_a_small_sphere_in_water_um2_per_um3": {"400 to 700 nm": 24, "700 to 1350 nm": 2.4}, "mean_interband_ε2_from_800_to_2500_nm": 25}, "structure": {"cell": {"a": 4.433, "c": 4.176}, "sites": [["Cu", "2c", "1/3", "2/3", 0], ["Cu", "3g", 0.3351, 0, 0.5], ["Al", "1a", 0, 0, 0]], "relaxed_in": "r²SCAN", "starting_structure": "a calculated one from the Alexandria database"}, "ground_state": {"method": "r²SCAN", "program": "dft", "energy_above_hull_meV_per_atom": 0, "magnetic_order": "none"}, "notes_on_the_results": {"notes": ["The free electrons' plasma energy is 8.05 eV (7.6 across c and 8.8 along c). The plasmon is given for light polarised along c, where the crystal conducts best. With the transitions between bands, the lowest plasmon lies at 13.95 eV, where that polarisation's ε₁ rises through zero and ε₂, with the free electrons' part, is 1.3.", "Up to 8 eV, the mean ε₂ of the transitions between bands has a local peak of 32 at 1.2 eV. For light polarised along c, the ε₂ of the transitions between bands is already over 1 at 0.3 eV, the lowest energy that is looked at, so no onset is given. A clear window, in which it stays under 1 just above the plasmon, is looked for only where the plasmon lies under 5 eV.", "At 633 nm, depending on the polarisation, it reflects 83% across c and 85% along c, a contrast of 3 points by the unrounded values.", "The absorption of a small sphere of it in water has no strong, clear peak between 0.5 and 5 eV, but rises to 73 μm² per μm³ by 5 eV. The sphere's plasmon needs ε₁ near −3.5 and a small ε₂.", "From 3.86 eV to 4.02 eV, ε₁ is negative for one polarisation and positive for another. But to count as hyperbolic it has to be larger in size than ε₂ in both, and no such range is 0.05 eV wide. Within that stretch it comes nearest at 3.96 eV, where ε is 0.25 + 7.5i across c and −2.8 + 6.9i along c."]}, "run_times": {"this_property": ["r²SCAN single point with independent-particle optics (6 atoms, 1,100 k-points, 24 empty bands): 8.5 min on 4 vCPUs (AMD EPYC)."]}}